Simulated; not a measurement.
{"formula": "CsEuBi", "space_group": "P4/nmm", "property": "effective masses", "method": {"name": "r²SCAN+rVV10 without spin–orbit coupling or phonons, as the bare bands' conductivity masses, averaged over each edge's carriers at 300 K", "program": "The DFT code and BoltzTraP2 26.3.1", "known_error": "We have no test on magnets or on bands as narrow as its holes', whose masses depend strongly on the functional, and whose real carriers often hop as small polarons."}, "notes": ["A carrier's mass is the harmonic mean over directions.", "The distance to the next band is the least at one k-point, among the states within 0.1 eV of the edge.", "A density-of-states mass is that of one band with both spins which would hold as many carriers.", "The moments are held in their order, which a real crystal may have lost at 300 K. Another order, even of nearly the same energy, can halve or double a heavy mass.", "Values are capped at 50 mₑ. A heavier mass is only rough, and the interpolation's noise can make it far too light.", "r²SCAN+rVV10 puts europium's filled 4f states too high, so the holes here may be theirs where a real crystal's aren't.", "Coordinates of k are in the reciprocal axes of the conventional cell.", "The remaining notes are on the crystal's structure and ground state.", "r²SCAN can make the volume of a compound of divalent Eu 5% too small.", "r²SCAN puts europium's filled 4f states too high, so the real gap may be much wider than r²SCAN's.", "The ground state's two gaps alone don't show whether spin–orbit coupling has inverted the bands.", "With spin–orbit coupling a gap in r²SCAN+rVV10 is usually too narrow, unless the bands are inverted, so it needn't be nearer the real one than the gap without.", "r²SCAN+rVV10 can choose the wrong magnetic order, or give one to a crystal that really has none."], "caution": "Some of these results are doubtful; see the notes after them.", "values": {"electron_mass_mₑ": 0.39, "electron_masses_by_direction_mₑ": {"in the ab plane": 0.36, "along c": 0.48}, "electron_density_of_states_mass_mₑ": 0.26, "effective_density_of_conduction_states_at_300_K_per_cm3": 3.3e+18, "conduction_bottom_at": "Γ", "distance_to_the_next_conduction_band_of_its_spin_eV": 0.01, "distance_to_the_conduction_bottom_of_the_other_spin_eV": 0.03, "hole_mass_mₑ": 45, "hole_masses_by_direction_mₑ": {"in the ab plane": 31, "along c": "over 50"}, "hole_density_of_states_mass_mₑ": 33, "effective_density_of_valence_states_at_300_K_per_cm3": 4.8e+21, "valence_top_at": "near k = (0.3, 0.3, 0.5)", "distance_to_the_next_valence_band_of_its_spin_eV": 0.0, "distance_to_the_valence_top_of_the_other_spin_eV": 0.96}, "structure": {"origin_choice": 2, "cell": {"a": 5.618, "c": 8.958}, "sites": [["Cs", "2c", 0.25, 0.25, 0.3667], ["Eu", "2a", 0.75, 0.25, 0], ["Bi", "2c", 0.25, 0.25, 0.8015]], "relaxed_in": "r²SCAN+rVV10", "starting_structure": "a calculated one from the Alexandria database"}, "ground_state": {"method": "r²SCAN+rVV10", "program": "dft", "energy_above_hull_meV_per_atom": 0, "magnetic_order": "ferromagnetic", "kind_of_order_is_decided_in_this_method": false}, "notes_on_the_results": {"notes": ["Spin–orbit coupling, which is left out, takes much of r²SCAN+rVV10's gap, so the real masses may be far from these, and even several times lighter.", "Holes, whose edge lies at a point near k = (0.3, 0.3, 0.5): 31.1 mₑ in the ab plane and 450 along c, with a harmonic mean of 45.0. Their density-of-states mass, that of one band with both spins which would hold as many carriers as all their valleys do, is 33.3 mₑ. At the edge's own wavevector, the next band of its spin lies 0.03 eV lower. Among the states within 0.1 eV of the edge, that vertical distance falls to zero. The other spin's edge lies about 0.96 eV lower.", "HSE06 puts the valence top at M, so the holes' masses may differ from these.", "The gap of these bands, 0.37 eV, is well under HSE06's, 1.34, so their edges may be other states than the real ones, or have other shapes.", "A check of the slopes at some points suggests that the interpolation makes the holes about 10% too heavy.", "The remaining notes are on the crystal's structure and ground state.", "The magnetic order is undecided, since the lowest states are too close to rank with confidence."]}, "run_times": {"this_property": ["r²SCAN+rVV10 single point with band energies, 6 runs (6 atoms, 256 k-points, spin-polarised): from 13 s (bands at 157 k-points) to 29 s (bands at 55 k-points) on 16 vCPUs, summing to 1.8 min.", "r²SCAN+rVV10 single point with band energies (6 atoms, 256 k-points, bands at 1 k-point, spin-polarised): 38 s on 4 vCPUs (Intel Xeon).", "BoltzTraP2, band interpolation and Boltzmann transport (6 atoms, 18 bands, 330 irreducible k-points): 16 s on 4 vCPUs (Intel Xeon).", "Together these used 33 vCPU-minutes."]}}